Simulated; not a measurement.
{"formula": "Ti11Rh4Pd9", "space_group": "Cmmm", "property": "relaxed structure and formation energy", "method": {"name": "r²SCAN", "program": "dft", "known_error": "On alloys and other crystals with few anions or none in our tests, it missed measured formation enthalpies by 0.05 eV per atom and volumes by 1.5% on average. Its competing phases and elements may have used any of our builds. Put on one zero, their energies agreed within 0.13 meV per atom in nine of ten, but about one magnetic run in fifty ended in another state."}, "notes": ["A learned potential took the relaxation's first steps, and DFT finished it. No distortion of lower symmetry was looked for, except any that an order of spins or orbitals brings, so the crystal may be unstable against one.", "The hull is built from a list of measured and predicted phases of these elements, in the same method. Most of those were relaxed by a learned potential and then loosely by DFT, which in a few left the potential's cell as it was.", "In our tests the cohesive energies of 22 transition metals missed by 0.4 eV per atom on average, and a compound carries its elements' errors in proportion.", "The states at the Fermi level are averaged over about 0.1 eV.", "A label such as Ti1 counts that element's sites, in the structure's order.", "The formation energy is relative to ω-Ti (lower in r²SCAN than its usual form), fcc Rh and fcc Pd (ferromagnetic in r²SCAN, unlike the real metal; the moments lower that metal by about 10 meV per Pd atom).", "Our list of phases has no other structure of this formula, so none was compared.", "r²SCAN can give a metal moments that are too large, or that the real one lacks, and can choose the wrong order."], "structure": {"cell": {"a": 12.418, "b": 20.277, "c": 2.935}, "sites": [["Ti", "2a", 0, 0, 0], ["Ti", "4g", 0.2827, 0, 0], ["Ti", "4i", 0, 0.1718, 0], ["Ti", "4i", 0, 0.3709, 0], ["Ti", "8p", 0.2257, 0.1742, 0], ["Rh", "8q", 0.1611, 0.4026, 0.5], ["Pd", "2c", 0.5, 0, 0.5], ["Pd", "8q", 0.1129, 0.2672, 0.5], ["Pd", "8q", 0.119, 0.0754, 0.5]], "relaxed_in": "r²SCAN", "before_relaxation": {"source": "a calculated one from the Alexandria database", "space_group": "Cmmm", "cell": {"a": 12.501, "b": 20.38, "c": 2.951}, "sites": [["Ti", "2a", 0, 0, 0], ["Ti", "4g", 0.2804, 0, 0], ["Ti", "4i", 0, 0.1716, 0], ["Ti", "4i", 0, 0.3703, 0], ["Ti", "8p", 0.2248, 0.1743, 0], ["Rh", "8q", 0.1605, 0.4027, 0.5], ["Pd", "2c", 0.5, 0, 0.5], ["Pd", "8q", 0.1129, 0.2668, 0.5], ["Pd", "8q", 0.1191, 0.076, 0.5]]}}, "values": {"formation_energy_eV_per_atom": -0.633, "energy_above_hull_meV_per_atom": 42, "cohesive_energy_eV_per_atom": 5.22, "band_gap_eV": 0.0, "states_at_fermi_level_per_eV_per_atom": 0.63, "unenhanced_sommerfeld_coefficient_mJ_per_K2_per_mol_of_atoms": 1.49, "density_g_per_cm3": 8.52, "volume_Å3_per_atom": 15.4, "magnetic_order": "antiferromagnetic", "kind_of_order_is_decided_in_this_method": true, "net_moment_μB_per_formula_unit": 0.0, "dimensions_of_bonding": 3, "is_polar": false, "nearest_neighbours_Å": {"Ti–Rh": 2.56, "Ti–Pd": 2.58, "Rh–Pd": 2.77, "Ti–Ti": 2.8}, "neighbours": {"Ti1": "8 Pd at 2.58 Å and 6 Ti (2 at 2.93, 2 at 3.48 and 2 at 3.51 Å)", "Ti2 and Ti4": "4 Rh at 2.56 Å, 2 Ti at 2.93 Å and 6 Pd at 2.92 to 3.07 Å", "Ti3": "5 Ti (2 at 2.80, 2 at 2.93 and 1 at 3.48 Å) and 8 Pd (4 at 2.80 and 4 at 2.86 Å)", "Ti5": "2 Rh at 2.56 Å, 6 Pd (2 at 2.75, 2 at 2.77 and 2 at 2.82 Å) and 4 Ti (1 at 2.80, 2 at 2.93 and 1 at 3.13 Å)", "Rh": "6 Ti at 2.56 Å, 3 Pd (1 at 2.77 and 2 at 2.81 Å) and 2 Rh at 2.93 Å", "Pd1": "4 Rh at 2.81 Å, 2 Pd at 2.93 Å and 8 Ti (4 at 3.00 and 4 at 3.07 Å)", "Pd2": "8 Ti at 2.75 to 2.92 Å, 3 Pd (1 at 2.80 and 2 at 2.93 Å) and 1 Rh at 2.81 Å [anticuboctahedron]", "Pd3": "8 Ti at 2.58 to 2.94 Å, 1 Rh at 2.77 Å and 4 Pd (2 at 2.93, 1 at 2.95 and 1 at 3.06 Å)"}, "lowest_mixture_of_other_formulas": [{"formula": "TiPd2", "space_group": "Immm", "share_of_atoms": 0.562, "formation_energy_eV_per_atom": -0.649, "structure_is_from": "the Materials Project"}, {"formula": "Ti2Rh", "space_group": "I4/mmm", "share_of_atoms": 0.312, "formation_energy_eV_per_atom": -0.667, "structure_is_from": "the Materials Project"}, {"formula": "TiRh", "space_group": "Cmcm", "share_of_atoms": 0.125, "formation_energy_eV_per_atom": -0.814, "structure_is_by_analogy": true}], "energy_above_that_mixture_meV_per_atom": 42}, "run_times": {"relaxation_and_ground_state": ["The learned potential PET-MAD, first guess at the structure, which DFT may not use (24 atoms): 21 s on 4 vCPUs (AMD EPYC).", "r²SCAN single point (24 atoms, 32 k-points, spin-polarised): 55 s on 4 vCPUs (Intel Xeon).", "r²SCAN single point, 21 runs: from 12 s (24 atoms, 108 k-points, light settings) to 3.0 min (48 atoms, 72 k-points, spin-polarised, light settings) on 16 vCPUs, summing to 25 min.", "r²SCAN relaxation, 2 runs (24 atoms, spin-polarised): 87 s (126 k-points, 6 steps) and 2.7 min (264 k-points, 4 steps) on 16 vCPUs (Intel Xeon).", "r²SCAN single point with band energies (24 atoms, 264 k-points, bands at 123 k-points, spin-polarised): 5.8 min on 16 vCPUs (Intel Xeon).", "Together these used 9.5 vCPU-hours."]}}